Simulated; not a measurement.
{"title": "HBr breaking the Ge–Ge chain bond of (*Ge)(*GeH)GeBr₂, on Ge(110), with one H on each top Ge atom (after 1 HBr)", "sort": "cleavage of a chain bond", "process": "chemical etching, by neutral molecules or atoms in a vacuum, with no ions, light or solvent", "equation": "(*Ge)(*GeH)GeBr₂ + HBr(g) → (*Ge)GeBr₃ + *GeH₂", "notation": "A star marks an atom that is bound to the rest of the solid, a dot a dangling bond, and (g) one molecule or atom in the gas.", "surface": "Ge(110), with one H on each top Ge atom. On the reacting Ge atom, Br took the place of H. The surface had already been through (*Ge)(*GeH)₂GeBr + HBr(g) → (*Ge)(*GeH)GeBr₂ + *GeH₂. Each earlier step gave the lowest such product that a search found, whatever its barrier.", "molecules": ["HBr, hydrogen bromide"], "series": [{"series": "A molecule breaks one of a surface atom's bonds (the proton's relay: none; the surface: Ge(110), with one H on each top Ge atom; the site: 1; the bond: to *GeH (a chain bond); the atom's end groups: Br₂; the atom's bonds to the solid: 2; the earlier steps: 1 × HBr)", "what_changes": "the etchant", "here": "HBr"}, {"series": "A molecule breaks one of a surface atom's bonds (the etchant: HBr; the proton's relay: none; the surface: Ge(110), with one H on each top Ge atom; the site: 1; the atom's end groups: Br₂; the atom's bonds to the solid: 2; the earlier steps: 1 × HBr; the kind of bond: one to the solid)", "what_changes": "the bond", "here": "to *GeH (a chain bond)"}, {"series": "A molecule breaks one of a surface atom's bonds (the etchant: HBr; the proton's relay: none; the atom's end groups: Br₂; the atom's bonds to the solid: 2; the earlier steps: 1 × HBr; the kind of bond: one to the solid)", "what_changes": "the surface and its site, and where an atom has unlike bonds the one that breaks", "here": "Ge(110), with one H on each top Ge atom; site 1; (*Ge)(*GeH)GeBr₂; bond to *GeH (a chain bond)"}, {"series": "A molecule breaks one of a surface atom's bonds (the etchant: HBr; the proton's relay: none; the surface: Ge(110), with one H on each top Ge atom; the site: 1; the atom's end groups at first: Br; the kind of bond: one to the solid; the earlier steps' gas: HBr)", "what_changes": "the number of earlier steps on that atom, and where an atom has unlike bonds the one that breaks", "here": "1, (*Ge)(*GeH)GeBr₂, bond to *GeH (a chain bond)"}, {"series": "A molecule breaks one of a surface atom's bonds (the etchant: HX; the proton's relay: none; the surface: Ge(110), with one H on each top Ge atom; the site: 1; the bond: to *GeH (a chain bond); the atom's end groups: X₂; the atom's bonds to the solid: 2; the earlier steps: 1 × HX)", "what_changes": "the halogen X", "here": "Br"}], "method": {"slab": "The slab was cut from the bulk crystal, with 5 atomic layers and an H-capped back. The lowest layer and its H are held. For this record DFT relaxed all but the 24 held atoms of the slab's 86 (Ge₆₀H₂₄Br₂), in a periodic cell of 12.00 by 11.31 Å at 90° (1.36 nm²) that is 27.5 Å high. The cell's sides and the held atoms' places were set beforehand, with our DFT code, another plane-wave PAW code.", "dft": "Plane-wave PAW DFT in VASP 6.6.1, with a cutoff of 500 eV, a 2×2 mesh of k-points shifted from Γ by 0.5 and 0.5 of a step, Gaussian smearing of 0.01 eV and a dipole correction. Each gas is one molecule in a box, at the same cutoff. The PAW datasets are VASP's Br_GW, Ge_GW, Ge_d and H_GW, whose projectors are applied in real space on slabs. Of an element's two, the one with the d shell as valence is for its atoms in the bonds that the search named, those that leave, those bound to N, O or F before the step, and a gas's. Structures were converged on r²SCAN+rVV10's own forces, to 0.045 eV/Å unless a doubt says otherwise, by our optimiser, in which a learned potential only chooses the next point. Each energy is then a single point from a fresh start, with its total moment held at a whole number. Where a closed shell on a slab had orbitals that polarise easily, or a narrow gap, a start with opposed moments was tried too, and a triplet if that won, if the gap was narrow or, in r²SCAN+rVV10, if one atom had filled and empty levels close together. A molecule with a small gap was tried at other total moments. Other methods began from r²SCAN+rVV10's moments, and on a slab kept an open shell's total. The lowest state is given, and that search can miss a lower one. The values in HSE06-D3(BJ), rev-vdW-DF2 and RPBE are such single points on r²SCAN+rVV10's structures, and not those methods' own minima or saddles. RPBE has no dispersion term, so can put a state that dispersion binds, as it does a large adsorbed molecule, far too high. Short launches in RPBE start each run, seed its spins, and print the charges of r²SCAN+rVV10's orbitals, which they then hold still. Their energies and forces, of which VASP can warn, aren't used. HSE06's exact exchange is on VASP's coarser grid (PRECFOCK = Fast), which by an estimate puts about 1% of such cases off by 0.02 to 0.05 eV, or over 10% of a small value.", "search": "Paths were searched with the potential PET-MAD (PET-MAD-S 1.6, learned from r²SCAN without spin), with D3(BJ) added. From 1 choice of reacting atoms it relaxed 110 poses with the bonds half made, tried to climb from 4 of them to saddles, and drove the bonds from 26 other starts, and found 1 path. One of the lowest paths was then tried in DFT. Each saddle has a negative curvature in DFT, and was followed down on both sides. A lower path, or another reaction altogether, may exist. Any barrier between the gas and the path's start wasn't searched for in DFT. Beside those counts, a second search from 21 new starts, with another learned potential, offered DFT no further path. The lowest product was also sought by a second search, from new starts. DFT also relaxed an adsorbed form that an earlier search had met on this surface, for this step or another. That gave the adsorbed complex.", "clusters": "A value “on a cluster” is the slab's in HSE06-D3(BJ), plus the named method's less HSE06-D3(BJ)'s on H21Br3Ge12, which is cut from each structure around the reacting atoms, with H on its 16 cut bonds. A gas is its own cluster. Those runs are PySCF's, all-electron and scalar-relativistic (X2C), with density fitting and no counterpoise correction. The functionals are in x2c-TZVPPall with added diffuse functions, and the VV10 and rVV10 terms are evaluated on densities that were converged without them. Whatever the cluster leaves out, such as most of a molecule's binding by dispersion, stays the hybrid's. In six steps of deposition, ωB97M-V's values on a cluster lay a mean 0.07 eV (6%) from its values on the whole slab in our DFT code, mostly binding more, and 0.19 eV (25%) for one adsorption.", "zero_point_terms": "They are harmonic, from the vibrations of 11 atoms at and around the reacting bonds, with all the others held. DFT's are from central differences of 0.03 Å, which soften the turning of an X–H, so that a free H₂'s or HF's reads up to about 200i cm⁻¹. "}, "known_errors": ["Where 17 saddles from the same search were set against experiments, mostly for small molecules on silicon and metals, r²SCAN+rVV10's energy from the gas was off by 0.38 eV on average (70% of their mean size), and too low in 16. Against seven measured activation energies of eliminations from silanes, halodisilanes and germanes in the gas, r²SCAN+rVV10 with zero-point terms was off by 0.18 eV on average (8%), and missed our mark on the changes between like reactions (0.28 eV off, or about 100% of their mean size). On those molecules ωB97M-V (7%) and CCSD(T) (5%) met our marks. The highest step of one atom's removal didn't predict the measured activation energies of eight whole etches of Si and SiO₂, and missed our mark. Three of those, all by halogens or their atoms, had a stage for which no path to a stable product was found, and the other five were off by 0.8 eV on average (about 80%). These checks, and any counts of repeated searches, are from calculations in our DFT code, another code. The quickest 26 of 28 steps that were searched afresh in both codes had the same sort of outcome, though in one a search found only a part of the path. Their r²SCAN+rVV10 barriers and other energies differed by a mean 0.018 eV (under 2%), and by at most 0.05 eV but for two reaction energies (0.13 and 0.28 eV), whose searches probably found different products. The other 2 weren't compared.", "In a random 44 steps with a whole barrier, a harder search from another seed moved that by a mean 0.04 eV (3%), and lowered no highest saddle by over 0.05 eV, but in two it found only a barrier 0.3 or 0.5 eV (5 or 48%) higher. Of eight with a partial or stray path, it lowered one by 1.05 eV (75% of those barriers' mean). Of 11 with no barrier, it gave a saddle in one. ", "Energies are electronic ones, extrapolated to no smearing, with no zero-point, thermal or entropy terms and no spin–orbit coupling. They hold for this slab and coverage, and the slab's size wasn't varied for this case.", "A surface that earlier steps prepared may not be in its lowest form. ", "An earlier step can leave the site far uphill, by up to 4 eV on diamond and SiC and about 1 eV on H-ended (110) faces of Si and Ge. The next step can relieve that strain, which may then be half or more of its reaction energy."], "doubts": ["Some of these results are doubtful; see the notes after them."], "reacting_bonds": {"mechanism_searched": "The reacting Ge atom gains Br, and the Ge atom from which it parts gains H.", "site_and_mechanism": "directly", "bonds_to_form": ["Ge49–Br87", "Ge55–H88"], "bonds_to_break": ["Br87–H88", "Ge49–Ge55"]}, "outcome": "One saddle was found on the path.", "values": [{"quantity": "barrier, with further reactions", "definition": "The energy of the saddle less that of the adsorbed complex. The path itself starts 0.07 eV above the latter, and no barrier between those two was calculated. It isn't that of the equation as written, since other bonds have changed too (in the saddle, Ge45–Ge49 parted or parting).", "eV": {"r²SCAN+rVV10": 1.31, "HSE06-D3(BJ)": 1.5, "rev-vdW-DF2": 0.81, "RPBE": 0.41, "ωB97M-V on a cluster": null}}, {"quantity": "saddle's energy from the gas, with further reactions", "definition": "The energy of the saddle less that of the reactants apart. It's negative where the saddle lies below the gas's level. It isn't that of the equation as written, since other bonds have changed too (in the saddle, Ge45–Ge49 parted or parting).", "eV": {"r²SCAN+rVV10": 1.0, "HSE06-D3(BJ)": 1.15, "rev-vdW-DF2": 0.48, "RPBE": 0.41, "ωB97M-V on a cluster": 1.26}}, {"quantity": "reverse barrier, with further reactions", "definition": "The energy of the saddle less that of the path's end. It isn't that of the equation as written, since other bonds have changed too (in the saddle, Ge45–Ge49 parted or parting; in the path's end, Ge45–Ge49 parted).", "eV": {"r²SCAN+rVV10": 1.06, "HSE06-D3(BJ)": 1.01, "rev-vdW-DF2": 0.86, "RPBE": 0.86, "ωB97M-V on a cluster": 1.2}}, {"quantity": "adsorption energy", "definition": "The energy of the adsorbed complex less that of the reactants apart. It's negative where the gas binds, before it reacts. Only places near the reacting sites were searched.", "eV": {"r²SCAN+rVV10": -0.32, "HSE06-D3(BJ)": -0.35, "rev-vdW-DF2": -0.32, "RPBE": 0.0, "ωB97M-V on a cluster": null}}, {"quantity": "reaction energy, with further reactions", "definition": "The energy of the path's end less that of the reactants apart. It's negative where the step releases energy. The product is the minimum in which this path ends, and may not be the lowest. It isn't that of the equation as written, since other bonds have changed too (in the path's end, Ge45–Ge49 parted).", "eV": {"r²SCAN+rVV10": -0.06, "HSE06-D3(BJ)": 0.14, "rev-vdW-DF2": -0.38, "RPBE": -0.45, "ωB97M-V on a cluster": 0.05}}], "notes": ["No rate is given, since the barrier or the vibrations that were calculated don't support one.", "ωB97M-V on a cluster gave no energy for the adsorbed complex. That calculation wasn't run."], "states": {"about": "All of these are r²SCAN+rVV10's, unless a key names another method. An atom's number is its place in the cell, and a bonded neighbour is any atom within about 1.3 times the sum of the covalent radii, which at a saddle can be a mere contact. Energies count from the surface before the step, with any arriving gas far away. An imaginary wavenumber is from DFT's curvature along a direction that the optimiser's model gave, so its size is roughly a lower limit. Stiff vibrations are the harmonic ones above 1300 cm⁻¹, of the atoms around the reacting bonds alone. A slab's gap and edges are those of the whole thin slab at its k-points, surface states and underside included, so they aren't the material's own. Those points omit Γ, so they can overstate even the slab's gap, and serve only to compare states. Where a molecule has no bound empty level, its LUMO is a state of its box. The dipole is the whole cell's, and is positive where its positive end is on top. Bader's charges are left out where their basins were doubtful, and on a slab with covalent bonds between like atoms, where their signs can mislead. Hirshfeld's are on another scale, and are usually several times smaller. ", "in_order": [{"state": "the surface before the step", "is": "a minimum", "lengths_Å": {"Ge49–Ge55": 2.47}, "stiff_vibrations_per_cm": [2055, 2136], "bonded_neighbours_Å": {"Ge49": "Br85 2.38, Br84 2.41, Ge55 2.47, Ge45 2.60", "Ge55": "H78 1.54, Ge53 2.45, Ge49 2.47, Ge38 2.48"}, "hirshfeld_charges_e": {"Ge49": 0.18, "Ge55": 0.07}, "gap_eV": {"r²SCAN+rVV10": 1.45, "HSE06-D3(BJ)": 1.83}, "band_edges_from_the_vacuum_eV": {"r²SCAN+rVV10": {"highest_filled": -5.39, "lowest_empty": -3.94}, "HSE06-D3(BJ)": {"highest_filled": -5.57, "lowest_empty": -3.74}}, "dipole_e_Å": -0.35}, {"state": "the arriving gas", "is": "a molecule of HBr", "lengths_Å": {"Br87–H88": 1.42}, "stiff_vibrations_per_cm": [2650], "bonded_neighbours_Å": {"Br87": "H88 1.42", "H88": "Br87 1.42"}, "hirshfeld_charges_e": {"Br87": -0.09, "H88": 0.09}, "homo_lumo_gap_eV": {"r²SCAN+rVV10": 6.77, "HSE06-D3(BJ)": 7.31}}, {"state": "the adsorbed complex", "is": "a minimum off the path, the lowest that was found with the gas whole, which may lie at another site", "energy_eV": -0.32, "lengths_Å": {"Br87–H88": 1.44, "H88–Br84": 2.39, "Br87–Br84": 3.82}, "stiff_vibrations_per_cm": [2058, 2134, 2340], "bonded_neighbours_Å": {"Br84": "Ge49 2.47", "Br87": "H88 1.44", "H88": "Br87 1.44"}, "hirshfeld_charges_e": {"Br84": -0.08, "Br87": -0.08, "H88": 0.04}, "gap_eV": {"r²SCAN+rVV10": 1.42, "HSE06-D3(BJ)": 1.8}, "dipole_e_Å": -0.51}, {"state": "the path's start", "is": "a minimum", "energy_eV": -0.24, "lengths_Å": {"Ge49–Br87": 4.29, "Ge55–H88": 3.61, "Br87–H88": 1.44, "Ge49–Ge55": 2.48}}, {"state": "the saddle", "is": "a saddle", "energy_eV": 1.0, "lengths_Å": {"Ge49–Br87": 3.47, "Ge55–H88": 1.98, "Br87–H88": 1.55, "Ge49–Ge55": 3.38}, "angles_deg": {"H88–Br87–Ge49": 55, "Ge55–Ge49–Br87": 62, "Br87–H88–Ge55": 169, "Ge49–Ge55–H88": 58}, "stiff_vibrations_per_cm": [1930, 2073], "bonded_neighbours_Å": {"Ge49": "Br84 2.35, Br85 2.38", "Ge55": "H78 1.57, Ge53 2.46, Ge38 2.48", "Br87": "H88 1.55", "H88": "Br87 1.55"}, "hirshfeld_charges_e": {"Ge49": 0.25, "Ge55": -0.01, "Br87": -0.11, "H88": -0.01}, "gap_eV": {"r²SCAN+rVV10": 0.68, "HSE06-D3(BJ)": 0.96}, "dipole_e_Å": -0.9, "other_bonds_since_the_reactants": "Ge45–H86 formed, and Ge45–Ge49 parted"}, {"state": "the path's end", "is": "a minimum", "energy_eV": -0.06, "lengths_Å": {"Ge49–Br87": 2.44, "Ge55–H88": 1.52, "Br87–H88": 4.47, "Ge49–Ge55": 4.56}, "stiff_vibrations_per_cm": [2107, 2113, 2170], "bonded_neighbours_Å": {"Ge49": "Br85 2.40, Br87 2.44, Br84 2.44", "Ge55": "H88 1.52, H78 1.53, Ge53 2.42, Ge38 2.45", "Br87": "Ge49 2.44", "H88": "Ge55 1.52"}, "hirshfeld_charges_e": {"Ge49": 0.16, "Ge55": 0.11, "Br87": -0.19, "H88": -0.07}, "gap_eV": {"r²SCAN+rVV10": 0.62, "HSE06-D3(BJ)": 0.97}, "dipole_e_Å": -1.35, "other_bonds_since_the_reactants": "Ge45–H86 formed, and Ge45–Ge49 parted"}]}, "structures": {"about": "Positions in Å of the reacting groups and the atoms that hold them, with the vacuum along +z. The minima and saddles are r²SCAN+rVV10's. The slab is periodic in its plane, so two bonded atoms may be printed a cell apart.", "the path's start": "Ge38 4.05 4.19 13.25; Ge45 5.92 -0.12 13.42; Ge49 5.50 0.99 15.71; Ge53 1.88 1.47 15.15; Ge55 3.90 2.85 15.31; H78 3.80 3.78 16.53; Br84 4.07 0.09 17.52; Br85 7.32 0.71 17.21; Br87 5.24 3.43 19.23; H88 4.83 2.14 18.73", "the saddle": "Ge38 3.95 4.14 13.35; Ge45 6.11 -0.06 13.09; Ge49 5.16 0.42 17.25; Ge53 1.94 1.44 15.25; Ge55 3.81 3.02 15.56; H78 2.86 4.15 16.10; Br84 3.60 0.19 18.99; Br85 7.20 -0.06 18.37; Br87 5.71 3.62 18.45; H88 5.00 3.28 17.12", "the path's end": "Ge38 3.95 4.21 13.28; Ge45 6.14 -0.03 13.10; Ge49 7.04 0.47 17.51; Ge53 1.85 1.42 15.28; Ge55 3.82 2.83 15.30; H78 3.87 3.75 16.52; Br84 4.67 0.57 18.10; Br85 7.78 -1.24 19.03; Br87 7.91 2.42 18.67; H88 5.02 1.89 15.31"}, "notes_on_the_results": {"doubts": ["By the saddle, Ge45–Ge49 parted too. The equation doesn't show that, and the energies include it."]}, "run_times": ["search for the lowest product with the learned potential PET-MAD and D3(BJ), 2 runs (86 to 88 atoms): 232 to 296 s each on 16 vCPUs (AMD EPYC).", "relaxations with the learned potential PET-MAD and D3(BJ) (86 atoms): 190 s on 8 vCPUs (AMD EPYC).", "search for the step's paths with the learned potential PET-MAD and D3(BJ) (88 atoms): 5,917 s on 16 vCPUs (AMD EPYC).", "starts for a second search with the learned potential PET-MAD and D3(BJ) (88 atoms): 306 s on 8 vCPUs (AMD EPYC).", "searches for saddles and their ends with a learned potential, and not DFT (88 atoms): 203 s on one shared H100.", "first guesses at the step's saddles with the learned potential PET-MAD and D3(BJ) (88 atoms): 306 s on 16 vCPUs (AMD EPYC).", "relaxations with a learned potential, and not DFT (88 atoms): 17 s on one shared H100.", "single points of a molecule or a capped cluster in HSE06-D3(BJ), ωB97M-V, r²SCAN+rVV10, in a triple-zeta basis, in PySCF, 3 runs (34 to 36 atoms): 592 to 936 s each on 32 vCPUs (AMD EPYC, Intel Xeon).", "single points of a molecule or a capped cluster in HSE06-D3(BJ), ωB97M-V, r²SCAN+rVV10, in a triple-zeta basis, in PySCF (2 atoms): 10 s on 8 vCPUs (AMD EPYC)."]}